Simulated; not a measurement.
{"formula": "Ca5MgTe6", "space_group": "C2/m", "property": "point defect", "of": {"defect": "Mg on Ca's site", "site": ["Ca", "4h", 0, 0.166, 0.5]}, "method": {"name": "r²SCAN+rVV10 supercell at one k-point, searched from several starting structures in PBEsol, corrected for its size, and set against HSE06's band edges", "program": "VASP 6.6.1, with our DFT code for the band edges and the permittivity, and pydefect 0.10.1 for the correction"}, "notes": ["Charges from +2 to −2 were calculated, in a supercell of 48 atoms whose images lie 11.8 Å apart. There, at one mean-value k-point, away from Γ, VASP relaxed 16 defect structures with PBEsol, and then, with r²SCAN+rVV10, the best at each charge that the defect held. A relaxation stops, often at its first step in the second functional, once it is predicted to gain under 4 meV more in the first or 8 meV in the second, and that gain is counted. One that runs out of steps may have up to 50 meV left. The size correction (after Kumagai and Oba) uses a static permittivity of 13.2 to 13.5 by axis. Of three sites it is on the one that is lowest at a charge of 0, by 0.04 and 0.04 eV in PBEsol. Its other charges were started only there, and on another site its levels may differ.", "An electron that might trap itself beside it wasn't sought. Only the nearest neighbours are listed, so longer bonds may be left out.", "The remaining notes are on the crystal's structure and ground state.", "The gap in r²SCAN+rVV10 is typically 20 to 30% too narrow, by our tests.", "With spin–orbit coupling a gap in r²SCAN+rVV10 is usually too narrow, so it needn't be nearer the real one than the gap without."], "structure": {"cell": {"a": 7.693, "b": 13.328, "c": 7.691, "beta": 109.49}, "sites": [["Ca", "2a", 0, 0, 0], ["Ca", "4g", 0, 0.3307, 0], ["Ca", "4h", 0, 0.166, 0.5], ["Mg", "2d", 0, 0.5, 0.5], ["Te", "4i", 0.2592, 0, 0.7438], ["Te", "8j", 0.2425, 0.3384, 0.7435]], "relaxed_in": "r²SCAN+rVV10", "starting_structure": "a calculated one from the Alexandria database"}, "values": {"host_band_gap_eV": 2.37, "stable_charges": [0], "transition_levels": [], "formation_energy_with_fermi_level_at_valence_band_top_eV": {"0": 0.15}, "formation_energy_with_fermi_level_in_mid_gap_eV": 0.15, "growth_for_these_energies": {"favours_the_defect": "most", "chemical_potentials_from_elements_at_0_K_eV": {"Mg": 0.0, "Ca": -1.79}, "in_equilibrium_with": ["the phases into which the crystal would decompose, in its place", "solid CaTe from the Materials Project", "solid MgTe from the Materials Project"]}}, "ground_state": {"method": "r²SCAN+rVV10", "program": "our DFT code", "energy_above_hull_meV_per_atom": 21, "magnetic_order": "none"}, "repeats": [{"of": "the study of a defect", "report": ["With r²SCAN+rVV10, our DFT code recomputed the charge states that are stable or nearly so, on VASP's structures, with its own PAW files and elemental energies. The conditions of growth, the permittivity and HSE06's shift of the band edges weren't recomputed. Our DFT code's orbitals weren't examined, so VASP's runs decide which states count, and which of them move with a band edge. VASP's values are in brackets. Counting from the valence-band top, it has no level in the gap. The defect's formation energy in mid-gap is 0.16 eV (0.15 eV).", "VASP finds no donor level, and the states that our DFT code repeated give none. VASP finds no acceptor level, and the states that our DFT code repeated give none."], "run_times": {"this_calculation": ["Our DFT code, r²SCAN+rVV10 single point, 2 runs (48 atoms, 1 k-point): 36 to 40 s each on 4 vCPUs (Intel Xeon).", "Our DFT code, r²SCAN+rVV10 single point with band energies (12 atoms, 4×4×4 k-mesh, bands at 4 k-points): 23 s on 4 vCPUs (Intel Xeon).", "Our DFT code, r²SCAN+rVV10 single point with band energies (12 atoms, 4×4×4 k-mesh, bands at 26 k-points): 16 s on 16 vCPUs (Intel Xeon).", "Together these used 11 vCPU-minutes."]}}], "notes_on_the_results": {"notes": ["Aligned by the mean electrostatic potential, HSE06's valence-band top lies 0.24 eV below r²SCAN+rVV10's, and its conduction-band bottom 0.17 eV above r²SCAN+rVV10's, whose gap is 1.96 eV with the supercell's settings. These values leave out spin–orbit coupling, which narrows the ground state's gap by 0.27 eV. Unless it is said below, a deep level stays put while those edges move, so its depth changes by that edge's shift.", "The defect is neutral at every Fermi level, with no level in the gap.", "At a charge of 0, it has 6 Te at 3.02 to 3.07 Å, where Ca had 6 Te at 3.15 Å.", "These energies put the crystal 21 meV per atom above its competing phases of other formulas, which is within the functional's error, so it is taken as level with them, which narrows the chemical potentials' range or fixes them."], "on_the_method": {"known_error": "This sort of defect wasn't checked systematically, but donors' levels deeper than 0.1 eV were 0.4 eV from measured ones on average, and anion vacancies' 0.6 eV; formation energies were 0.5 eV off for Schottky and Frenkel pairs, nearly all in halides, and a like calculation of neutral oxygen vacancies was 0.8 eV off."}}, "run_times": {"this_property": ["Our DFT code, r²SCAN single point, 2 runs (12 atoms): 12 s (3×3×3 k-mesh) and 20 s (5×5×5 k-mesh) on 4 vCPUs (AMD EPYC).", "Our DFT code, r²SCAN single point with band energies (12 atoms, 3×3×3 k-mesh, bands at 73 k-points): 13 s on 16 vCPUs (AMD EPYC).", "Our DFT code, r²SCAN single point with band energies, 2 runs (12 atoms, 3×3×3 k-mesh): 17 s (bands at 23 k-points) and 18 s (bands at 32 k-points) on 4 vCPUs (AMD EPYC).", "Our DFT code, HSE06 single point with band energies, 2 runs (12 atoms, 3×3×3 k-mesh): 82 s (bands at 1 k-point) and 2.7 min (bands at 3 k-points) on 16 vCPUs (AMD EPYC).", "Our DFT code, r²SCAN single point with band energies (12 atoms, 4×4×4 k-mesh, bands at 4 k-points): 11 s on 4 vCPUs (AMD EPYC).", "Our DFT code, r²SCAN DFPT Γ-point phonons, permittivity and Born charges with their ground state (12 atoms, 36 k-points, further k-points of its own for the field's response): 73 s on 16 vCPUs (AMD EPYC).", "pydefect, finite-size charge corrections, 14 runs: 2 to 3 s each on 4 vCPUs (AMD EPYC), summing to 32 s.", "Its runs, timed or not, include those on the perfect crystal, and any on an element, but not those behind its hull of competing phases."]}}